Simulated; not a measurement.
{"formula": "Mn3Sn2", "space_group": "Pnma", "property": "dilute substitutional solute", "of": {"solute": "Se"}, "method": {"name": "r²SCAN supercell, relaxed in a fixed cell and corrected for its strain", "program": "dft", "known_error": "In pure non-magnetic metals, plain r²SCAN missed 22 measured heats of solution by 0.13 eV on average and up to 0.5, 32 changes of volume by 0.6 Å³ and up to 3.8, with transition metals' the worst, and 18 bindings with a vacancy by 0.07 eV and up to 0.2, and all three heats at saturation were 0.3 to 0.7 eV too high; no compound was checked; no magnet was checked in this functional."}, "notes": ["One atom of Se took the place of one of Sn or Mn in a ferromagnetic supercell of 60 atoms that repeats every 9.4 Å, and the atoms were relaxed in the fixed cell. Each of four unlike sites was calculated.", "An element's sites are numbered in the order in which the structure lists them.", "The values leave out spin–orbit coupling.", "The remaining notes are on the crystal's structure and ground state.", "r²SCAN can give a metal moments that are too large, or that the real one lacks, and can choose the wrong order.", "r²SCAN's large moments on Mn made several metals' volumes over 5% too large in our tests."], "caution": "The crystal's structure or ground state is in some doubt; see the notes after the results.", "values": {"replaces": "Sn", "site": ["Sn", "4c", 0.4019, 0.25, 0.6408], "heat_of_solution_from_its_element_eV": -0.26, "chemical_potential_of_the_replaced_atom_for_that_heat_from_its_element_eV": -0.08, "heat_of_solution_at_saturation_eV": 1.58, "change_of_volume_Å3_per_solute_atom": 1.7}, "structure": {"cell": {"a": 7.609, "b": 5.597, "c": 8.669}, "sites": [["Mn", "4c", 0.0892, 0.25, 0.1209], ["Mn", "8d", 0.2339, 0.5074, 0.8691], ["Sn", "4c", 0.4019, 0.25, 0.6408], ["Sn", "4c", 0.4388, 0.25, 0.0954]], "relaxed_in": "r²SCAN", "starting_structure": "a calculated one from the Materials Project"}, "ground_state": {"method": "r²SCAN", "program": "dft", "energy_above_hull_meV_per_atom": 0, "magnetic_order": "ferromagnetic", "kind_of_order_is_decided_in_this_method": false}, "notes_on_the_results": {"notes": ["Its heat of solution on Sn1 is −0.26 eV, counted from trigonal Se (space group P3_121), so dissolving it gives off heat. That is for the growth of the host that favours the solute most, with a chemical potential, counted from the element at 0 K, of −0.08 eV for Sn, in equilibrium with solid Mn₃Sn (structure by analogy). The heat would be −0.18 eV on Sn2, 0.81 eV on Mn2 and 0.81 eV on Mn1, in the growth that favours each. So those differences needn't be site preferences. The Se prefers the site of Sn1 to that of Mn2 by 1.12 eV where the host is grown poorest in Sn, and the site of Sn1 to that of Mn2 by 0.98 eV where it is poorest in Mn. At saturation the heat on Sn1 is 1.58 eV, with chemical potentials, counted from the elements at 0 K, of −1.83 eV for Se and −0.08 eV for Sn, in equilibrium with solid Mn₃Sn (structure by analogy) and solid MnSe from the Materials Project. That heat depends on how stable solid Mn₃Sn really is, for which only a predicted structure was used. The higher the heat at saturation, the less dissolves.", "With the Se on Sn1, relaxing moves the nearest atoms: 9 Mn by 0.01 Å inwards on average. The Se ends 0.05 Å off the site, and as nearest neighbours has 9 Mn at 2.60 to 2.88 Å. By the cell's stress and the host's bulk modulus, each atom of Se would swell the crystal by 1.7 Å³, or 9% of a mean atom's volume. The Se has next to no moment. It changes the crystal's net moment by +1.62 μB.", "On Sn2 the Se would change the volume by +2.2 Å³, and has 8 Mn at 2.56 to 2.92 Å. On Mn2 it would change the volume by +16.5 Å³, ends 0.61 Å off the site, and has 3 Mn at 2.42 to 2.57 Å and 1 Sn at 2.87 Å. On Mn1 it would change the volume by +23.0 Å³, ends 1.43 Å off the site, and has 3 Mn at 2.41 to 2.70 Å and 1 Sn at 2.65 Å.", "No site between the atoms was calculated. Each cell was relaxed again after the Se had been pushed 0.3 Å off its place, so that no symmetry could hold it. That gained no more than 0.02 eV. A lower form may still have been missed. Zero-point motion and the entropy of vibrations are left out.", "The remaining notes are on the crystal's structure and ground state.", "Learned potentials relaxed some other structures of this formula and put them higher, and DFT didn't calculate them, so one may still be lower.", "The magnetic order is undecided, since the lowest states are too close to rank with confidence."]}, "run_times": {"this_property": ["Choice of a supercell: 3 s on 16 vCPUs (AMD EPYC).", "r²SCAN single point (20 atoms, 420 k-points, spin-polarised): 4.6 min on 16 vCPUs (AMD EPYC).", "r²SCAN single point, 6 runs (spin-polarised): from 4.1 min (20 atoms, 420 k-points) to 15 min (60 atoms, 140 k-points) on 16 vCPUs (AMD EPYC), summing to 60 min.", "r²SCAN relaxation in a fixed cell, 12 runs (60 atoms, 18 k-points, spin-polarised): from 2.2 min (3 steps) to 6.8 min (10 steps) on 16 vCPUs (AMD EPYC), summing to 47 min.", "Together these used 30 vCPU-hours.", "Its runs, timed or not, include those on the perfect crystal, but not any shared ones behind its elements' energies and its competing phases."]}}